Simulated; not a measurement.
{"formula": "YPd6Cu", "space_group": "P4/mmm", "property": "electric field gradients and quadrupole couplings", "method": {"name": "r²SCAN", "program": "our DFT code", "known_error": "In our tests on 74 crystals, 83 quadrupole couplings of various elements lay typically 10% from the measured ones, and within 25% four times in five, though small ones can be far off."}, "notes": ["The gradients are for atoms at rest. Vzz is the tensor's principal value of largest size. A coupling is the size of eQVzz/h, for the isotope's tabulated quadrupole moment Q (Stone, IAEA, INDC(NDS)-0833, 2021). A site's number counts its element's sites in the structure's order."], "caution": "Some of these results are doubtful; see the notes after them.", "structure": {"cell": {"a": 4, "c": 7.862}, "sites": [["Y", "1a", 0, 0, 0], ["Pd", "1c", 0.5, 0.5, 0], ["Pd", "1d", 0.5, 0.5, 0.5], ["Pd", "4i", 0, 0.5, 0.267], ["Cu", "1b", 0, 0, 0.5]], "relaxed_in": "r²SCAN", "starting_structure": "a calculated one from the Alexandria database"}, "values": {"sites": {"Y": {"Vzz_1e21_V_per_m2": -0.96, "asymmetry": 0.0}, "Pd1": {"Vzz_1e21_V_per_m2": -12.2, "asymmetry": 0.0, "isotope": "105Pd", "quadrupole_coupling_size_MHz": 194, "highest_NQR_line_MHz": 58.3}, "Pd2": {"Vzz_1e21_V_per_m2": null}, "Pd3": {"Vzz_1e21_V_per_m2": -4.42, "asymmetry": 0.52, "isotope": "105Pd", "quadrupole_coupling_size_MHz": 70.6, "highest_NQR_line_MHz": 20.2}, "Cu": {"Vzz_1e21_V_per_m2": -0.61, "asymmetry": 0.0, "Vzz_axis": "along c", "isotope": "63Cu", "quadrupole_coupling_size_MHz": 3.22, "highest_NQR_line_MHz": 1.61}}}, "ground_state": {"method": "r²SCAN", "program": "our DFT code", "energy_above_hull_meV_per_atom": 38, "magnetic_order": "none"}, "notes_on_the_results": {"notes": ["In 10²¹ V/m², Vzz comes out as +0.13 (asymmetry 0.00) at Pd2. That isn't given as a value, since it changes much with the k-points.", "By Löwdin's projections, Cu's d orbitals hold 9.78 electrons, and dxy + dx²−y² − (dxz + dyz)/2 − dz² is −0.01, with z along the axis of Vzz. These counts move charge from anions to cations, so they compare only between sites with like neighbours, and to about 0.03 electron. A positive imbalance makes Vzz more positive, but uneven p orbitals, which aren't counted, often outweigh it.", "The gradient at Pd1 and Pd3 is what is left of large parts that cancel. In our repeats of gradients over 0.3 × 10²¹ V/m² that passed our other checks, our DFT code's and VASP's sizes differed by over a quarter at 3 of 36 sites of Pd and 12 of 55 of Pt.", "At Y, Pd1 and Pd3, a coarser mesh of k-points may change the gradient by up to a quarter, or by 0.04 × 10²¹ V/m² where it is small."]}, "run_times": {"this_property": ["Our DFT code, r²SCAN single point with electric field gradients (8 atoms, 3,150 k-points): 19 s on 16 vCPUs (AMD EPYC).", "Our DFT code, r²SCAN single point with electric field gradients (8 atoms, 1,440 k-points): 35 s on 4 vCPUs (AMD EPYC).", "Our DFT code, r²SCAN single point (8 atoms, 810 k-points): 28 s on 4 vCPUs (AMD EPYC).", "Together these used 9.3 vCPU-minutes."]}}